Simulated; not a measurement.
{"step": "SiClF3* → SiClF2* + F*", "face": "CoSi₂(110)", "about": "Part of a network of reactions for the thermal atomic layer deposition of CoSi2 on itself. The slab was cut from the crystal at rev-vdW-DF2's lattice (a = 5.349 Å), and is 7.6 Å thick, with its lowest 60% of atoms held and Co and Si outermost. In rev-vdW-DF2 its surface energy is 16% above that of the lowest face that was tried, (111), at chemical potentials midway between those of the film's equilibria with its two neighbouring solids. In rev-vdW-DF2's tests of this slab with Cl, CO and an adatom, a finer k-mesh than the energies' moved an energy of adsorption by up to 0.03 eV (1.8%), a wider cell (where the site was the same) by 0.02 eV (1.3%), and more held layers by 0.03 eV (1.8%), where the percentages are of those energies' mean size.", "method": "Plane-wave PAW DFT in our DFT code. rev-vdW-DF2 made the structures and vibrations, from starts that learned potentials proposed, and r²SCAN+rVV10, optB88-vdW and RPBE are single points on those structures. optB88-vdW is close kin to rev-vdW-DF2, so their agreement shows little, and RPBE has no dispersion, so it binds large fragments too weakly. A star marks what is adsorbed. Each fragment is alone in its cell on a clean face, where a film that grows is crowded and rough. Energies are electronic, with no zero-point energy unless they say so. The slab is Co30Si60, with its lowest 54 atoms held, in a cell of 1.21 nm² by 27.5 Å, with a dipole correction. Its k-mesh is 2×2 shifted for structures and 3×3 shifted for energies, which are extrapolated from a Gaussian smearing of 0.2 eV. Each energy had a search for lower electronic states. rev-vdW-DF2's also tested for a magnet, and the other methods have spin only where it found one. Wavenumbers are with the slab held still, so by the reduced mass the stretch of a bond to one of its atoms is too low, by up to about half where that atom is much the lighter. Reactants and products are each at their lowest found, and apart, from runs that aren't among those timed here. For a metal complex that any cycle doses, a whole silane, H2, O2, O3 and N2O, that is only among the forms in which it lands from the gas. Free molecules and solids were relaxed in rev-vdW-DF2 too, in cells and meshes of their own, and each method has one cutoff for them and the slab. Atoms count as bonded within 1.22 times the sum of their covalent radii plus 0.1 Å, and hollows of different stacking aren't told apart.", "search": "The learned potential PET-MAD began 18 scans and 40 guesses with the bonds half made, and refined the lowest. Another learned potential climbed from 32 copies of the lowest tops. DFT tried 3 of the lowest paths, and a lower one may exist. Moves between sites and conformers are taken to be faster than the step. One calculator jumped between all these structures, which is the likely cause of any warning on its trajectory's energy.", "known_errors": ["Against 15 barriers of small molecules on Ru, Rh, Ir and NiAl, derived from measurements (three are those of functionals that match molecular beams, one of them RPBE), the mean absolute error was 0.41 eV (46% of the mean size) in rev-vdW-DF2, 0.50 (55%) in r²SCAN+rVV10, 0.35 (39%) in optB88-vdW and 0.16 (18%) in RPBE. On average rev-vdW-DF2 put the 7 from the gas 0.56 eV (77%) too low, the 5 splittings on the surface 0.29 eV (31%) too low and the 3 recombinations 0.28 eV (22%) too high. In rev-vdW-DF2, 29 differences between them of over 0.2 eV (0.87 on average) were 58% off, and 86% had the right sign. So rev-vdW-DF2 missed our pass mark (0.2 eV and 25%, with differences under 50% off and 85% right in sign). RPBE met it. Trends between faces are barely tested. No measured case had a halogen, a precursor or a large ligand, or was on Mo or a silicide.", "A random 162 steps were searched again on PET-MAD alone, about three times as hard and from another seed. In rev-vdW-DF2 its top was over 0.1 eV lower (about 14% of a typical barrier) in 24, and that much higher in 11. Only 10 of the lower ones were converged saddles that lead to the products, and those were at most 0.5 eV lower.", "As a test of the program alone, VASP made r²SCAN+rVV10 single points on the same structures for 1099 steps of smaller fragments without spin. Its barriers differed from our DFT code's by a mean 0.004 eV (0.6% of their mean size), and by at most 0.03."], "outcome": "The top is a saddle that was converged on DFT's forces, with a negative curvature along its mode. DFT relaxations from its two sides gave the structures before and after it. Those could stop at 0.05 eV/Å, so either may be a shelf and no true minimum. It's the highest point of a path of several stages, not all of which DFT followed.", "top_above_the_reactants_eV": {"rev-vdW-DF2": 0.86, "r²SCAN+rVV10": 0.83, "optB88-vdW": 0.92, "RPBE": 1.29, "range": "0.46 eV, 47% of their mean size (0.09 eV without RPBE)"}, "top_above_the_free_molecule_eV": {"rev-vdW-DF2": 0.58, "r²SCAN+rVV10": 0.46, "optB88-vdW": 0.55, "RPBE": 1.44, "range": "0.98 eV, 129% of their mean size (0.12 eV without RPBE)", "signs": "agree"}, "reaction_energy_eV": {"rev-vdW-DF2": -0.48, "r²SCAN+rVV10": -0.46, "optB88-vdW": -0.44, "RPBE": -0.16, "range": "0.32 eV, 83% of their mean size (0.04 eV without RPBE)", "signs": "agree"}, "rates": {"about": "By transition-state theory, at kT/h over the highest in free energy of the top and the two sides, with no tunnelling, diffusion or count of equivalent paths. Where two fragments meet, a constant is per site, and is to be multiplied by both coverages. The adsorbate's atoms vibrate harmonically on a rigid slab, with imaginary modes and those under 50 cm⁻¹ raised to that, which understates the entropy of what is loosely bound.", "°C": [200, 300, 400], "forward": {"rev-vdW-DF2_zero_point_change_to_the_top_eV": -0.05, "rev-vdW-DF2_prefactor_over_the_top_at_300_°C_per_s": "3.4e+11", "log10_rate_constant_per_s": {"rev-vdW-DF2": [2.8, 4.4, 5.5], "r²SCAN+rVV10": [3.2, 4.7, 5.7], "optB88-vdW": [2.3, 3.9, 5.1], "RPBE": [-1.7, 0.6, 2.2], "range": [4.9, 4.1, 3.5], "range_without_RPBE": [0.9, 0.8, 0.6]}}, "backward": {"rev-vdW-DF2_zero_point_change_to_the_top_eV": -0.01, "rev-vdW-DF2_prefactor_over_the_top_at_300_°C_per_s": "2.0e+12", "log10_rate_constant_per_s": {"rev-vdW-DF2": [-2.0, 0.5, 2.3], "r²SCAN+rVV10": [-1.3, 1.0, 2.7], "optB88-vdW": [-2.1, 0.4, 2.2], "RPBE": [-3.1, -0.4, 1.5], "range": [1.8, 1.4, 1.2], "range_without_RPBE": [0.8, 0.6, 0.5]}}, "from_the_gas": {"about": "Of an ideal gas that is trapped at every collision, and then either leaves or takes this step, on 15 sites a nm².", "collisions_per_site_and_s_at_10_Pa": [7400.0, 6700.0, 6200.0], "log10_chance_per_collision": {"rev-vdW-DF2": [-10.3, -9.1, -8.2], "r²SCAN+rVV10": [-9.0, -8.0, -7.3], "optB88-vdW": [-10.0, -8.8, -8.0], "RPBE": [-19.5, -16.7, -14.6], "range": [10.5, 8.7, 7.3], "range_without_RPBE": [1.3, 1.1, 0.9]}}}, "in_rev-vdW-DF2": {"apart": {"SiClF3*": "no bond to the slab", "F*": "F to 1 Si", "SiClF2*": "Si to 1 Co and 1 Si; Cl to 1 Co"}, "along_the_path": {"before": {"eV_against_the_top_on_the_structures_mesh": -0.08, "parting_Si2–F4_Å": 1.66, "bonded": "Si to 1 Co; F to 1 Co"}, "top": {"eV_against_the_top_on_the_structures_mesh": 0.0, "parting_Si2–F4_Å": 1.76, "bonded": "Si to 1 Co and 1 Si; F to 1 Co; F to 1 Si"}, "after": {"eV_against_the_top_on_the_structures_mesh": -1.34, "parting_Si2–F4_Å": 3.74, "bonded": "Si to 1 Co; F to 1 Si"}}, "at_the_top": {"bonds_to_the_slab_Å": {"Si2–Co(s)": [2.46], "Si2–Si(s)": [2.74], "F3–Co(s)": [2.21], "F4–Si(s)": [2.23]}, "own_bonds_Å": {"F1–Si2": 1.61, "Si2–F3": 1.7, "Si2–F4": 1.76, "Si2–Cl5": 2.1}, "bader_charge_e": -0.64, "bader_charges_e": {"F1": -0.84, "Si2": 2.6, "F3": -0.82, "F4": -0.87, "Cl5": -0.71}, "work_function_eV": {"clean": 5.09, "with_it": 5.69}, "d_band_centre_of_the_bonded_atoms_when_clean_eV": -1.17, "largest_move_of_a_slab_atom_Å": 0.2, "wavenumbers_cm-1": "50i 38 55 70 106 139 174 247 272 318 380 410 470 645 839", "structure_Å": "F1 0.00 0.00 3.21; Si2 -0.32 1.15 2.13; F3 -2.00 1.05 2.35; F4 1.37 1.18 1.62; Cl5 -0.14 3.07 2.97; Co(s) -1.77 1.08 0.15; Si(s) -0.08 -0.38 -0.13; Si(s) 2.70 0.67 -0.11"}}, "notes": ["SiClF3* is taken as it lands from the gas, with no full bond from its Si to the slab. A form with one may be much lower, and may be the one in which it lands on another face.", "In RPBE the reactant lies above the free molecule at this structure, so that method's rates here mean little."], "run_times": ["a search for a fragment's poses with the learned potential PET-MAD (95 atoms): 801 s on 16 vCPUs (Intel Xeon).", "a search for a step's saddles with the learned potential PET-MAD (95 atoms): 2,227 s on 16 vCPUs (Intel Xeon).", "rev-vdW-DF2 search for a saddle and its ends in our DFT code, with the learned potential PET-MAD choosing the steps, 2 runs (95 atoms): 474 to 974 s each on 16 vCPUs (AMD EPYC).", "rev-vdW-DF2 relaxation of a slab in our DFT code (90 atoms): 25 s on 16 vCPUs (AMD EPYC).", "rev-vdW-DF2 single point on a slab in our DFT code, with a search for lower electronic states, 3 runs (90 to 95 atoms): 54 to 509 s each on 16 vCPUs (AMD EPYC, Intel Xeon).", "r²SCAN+rVV10 single point on a slab in our DFT code, with a search for lower electronic states, 2 runs (90 to 95 atoms): 168 to 262 s each on 16 vCPUs (AMD EPYC, Intel Xeon).", "optB88-vdW single point on a slab in our DFT code, with a search for lower electronic states, 2 runs (90 to 95 atoms): 86 to 102 s each on 16 vCPUs (AMD EPYC, Intel Xeon).", "RPBE single point on a slab in our DFT code, with a search for lower electronic states, 2 runs (90 to 95 atoms): 34 to 65 s each on 16 vCPUs (AMD EPYC).", "searches for saddles and their ends with a learned potential, and not DFT (95 atoms): 54 s on one shared H100.", "rev-vdW-DF2 force constants of an adsorbate by finite differences in our DFT code (95 atoms): 513 s on 16 vCPUs (AMD EPYC)."]}